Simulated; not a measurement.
{"formula": "RuIn3", "space_group": "P4_2/mnm", "property": "core-level shift in X-ray photoemission", "of": {"line": "In 3d", "reference": "indium, in space group 139"}, "method": {"name": "r²SCAN without spin–orbit coupling, with a core electron taken out of one atom in a supercell of 32 atoms, and the valence electrons relaxed (ΔSCF). Our own script subtracts the reference crystal's result", "program": "VASP 6.6.1, with our DFT code and pydefect 0.10.1 for a charged supercell's images", "known_error": "In our tests on 31 lines of mostly covalent crystals with a gap and no oxygen or halogen, it missed the measured shifts by 0.3 eV on average, usually too high, and by about 0.9 in diamond, AlN and ZnS, while in ionic oxides most shifts were about 1 eV too high."}, "notes": ["The hole leaves the supercell charged. The screening part includes a correction of +0.11 eV for its periodic images, with the electrons' permittivity of 21.6 to 21.7 that our DFT code gives in r²SCAN.", "Counted from the valence band's top, as the known error's measurements of such crystals are too, a shift tells as much of that top as of the atom's charge. Counted from the Fermi level, as most spectra are, the line would lie higher by up to that top's real distance from the conduction band. The top is r²SCAN's, whose error differs between kinds of state, so a small shift between two crystals with unlike tops may be the functional's.", "The sites of In are numbered as the structure lists them, and a value without a site is the mean over its atoms.", "A positive shift is a higher binding energy than the reference's. The initial-state part is from the level's depth in the ground state, and the screening part is positive where the hole is screened less well than in the reference. Satellites, vibrations and surfaces are left out.", "The level's depth is from the crystal's own cell, and the screening part from two runs of the supercell with the same settings, with the hole and without. There the hole's atom is a species of its own, and the others may have softer PAW files.", "The reference was calculated at its measured structure.", "The remaining notes are on the crystal's structure and ground state.", "In an intermetallic compound, boride, carbide or silicide of a transition metal, the gap in r²SCAN can be too wide as well as too narrow."], "structure": {"cell": {"a": 7.022, "c": 7.297}, "sites": [["Ru", "4f", 0.156, 0.156, 0], ["In", "4c", 0, 0.5, 0], ["In", "8j", 0.3448, 0.3448, 0.2636]], "relaxed_in": "r²SCAN", "starting_structure": "a calculated one from the Materials Project"}, "values": {"binding_energy_from_the_valence_band_top_eV": 443.72, "binding_energy_shift_eV": -0.18, "initial_state_part_eV": -0.44, "screening_part_eV": 0.27, "binding_energy_from_the_valence_band_top_by_site_eV": {"In1": 443.82, "In2": 443.67}, "binding_energy_shift_by_site_eV": {"In1": -0.08, "In2": -0.23}, "initial_state_part_by_site_eV": {"In1": -0.34, "In2": -0.49}, "screening_part_by_site_eV": {"In1": 0.26, "In2": 0.27}, "counted_from": "the valence band's top", "reference_counted_from": "the Fermi level"}, "ground_state": {"method": "r²SCAN", "program": "our DFT code", "energy_above_hull_meV_per_atom": 0, "magnetic_order": "none"}, "notes_on_the_results": {"notes": ["The remaining notes are on the crystal's structure and ground state.", "The crystal's relaxation began in space group P-4n2 with 16 atoms in the primitive cell, and ended within 0.03 Å of the higher symmetry of space group P4_2/mnm."]}, "run_times": {"this_property": ["Our DFT code, r²SCAN DFPT permittivity and Born charges with their ground state (16 atoms, 5×5×5 k-mesh, 5×5×5 k-mesh for the density and further k-points of its own for the field's response): 21 s on 16 vCPUs (AMD EPYC).", "pydefect, image-charge correction: 1 s on 4 vCPUs (Intel Xeon).", "Its runs, timed or not, include those on its reference."]}}